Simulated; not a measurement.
{"formula": "La2Ni3Ru", "space_group": "R-3m", "property": "surface energy and work function", "of": {"face": "(0 1 -1 2)", "terminations": ["2 Ni, with La at 0.93 Å beneath it as cut", "La, with NiRu at 0.92 Å beneath it as cut"]}, "method": {"name": "r²SCAN on a slab", "program": "dft", "known_error": "In our r²SCAN tests, work functions were 0.2 eV too low on average and up to 0.7 (37 faces of 16 crystals), and five elements' mean surface energies within 21% of measurement; compounds' are untested."}, "notes": ["The slab has no spin, so any moment that Ni would take up at the face is left out.", "The surface stress is rough: in our test on one face of a metal, it went from 0.8 to 1.9 N/m with the mesh and the thickness.", "The slab's two sides differ, so its energy and stress are their means, and any pair of numbers is in the order of the terminations.", "The slab is bare and stoichiometric. A learned potential (PET-OMat) chose its cut and starting positions, from which r²SCAN relaxed it, with its middle held. A reconstruction may have been missed, and no other thickness was tried."], "values": {"mean_surface_energy_J_per_m2": 1.28, "work_function_eV": [3.52, 2.17], "mean_tensile_surface_stress_averaged_over_directions_N_per_m": 2.5, "outer_atoms_move_out_from_slab_middle_A": [{"Ni": -0.3}, {"La": 0.36}]}, "structure": {"cell": {"a": 5.142, "c": 13.176}, "sites": [["La", "6c", 0, 0, 0.3755], ["Ni", "9d", 0.5, 0, 0.5], ["Ru", "3a", 0, 0, 0]], "relaxed_in": "r²SCAN", "starting_structure": "a guess, made by putting other elements into another crystal's structure, and relaxing or resizing it with learned potentials", "slab": {"atoms": 24, "thickness_A": 14.8, "surface_cell": {"a": 5.14, "b": 5.3, "gamma": 90.0}}}, "ground_state": {"method": "r²SCAN", "program": "dft", "energy_above_hull_meV_per_atom": 11, "magnetic_order": "none"}, "notes_on_the_results": {"notes": ["Relaxing forms new La–Ru bonds of 2.31 Å in place of severed ones.", "The cut breaks 29.3 La–Ni (3.05 to 3.13 Å), 7.3 La–La (3.17 Å), 7.3 La–Ru (3.02 Å), 7.3 Ni–Ni (2.57 Å) and 7.3 Ni–Ru (2.65 Å) bonds per nm², for the two new faces together.", "Another cut of this face gives 1.19 J/m², as the mean of its two sides.", "Another cut of this face gives 1.32 J/m²."]}, "run_times": {"this_property": ["The learned potential PET-OMat, first guess at the structure, which DFT may not use (6 atoms): 9 s on 4 vCPUs (AMD EPYC).", "The learned potential PET-OMat, screening and relaxations of candidate slabs, 3 runs (at most 112 atoms): from 46 s (1 face) to 5.5 min (12 faces) on 16 vCPUs (Intel Xeon), summing to 7.2 min.", "r²SCAN relaxation in a fixed cell, 7 runs (cell with vacuum): from 30 s (24 atoms, 64 k-points, 5 steps) to 4.7 min (48 atoms, 40 k-points, 10 steps) on 16 vCPUs, summing to 17 min.", "r²SCAN single point, 11 runs: from 30 s (24 atoms, 121 k-points, cell with vacuum) to 2.3 min (48 atoms, 77 k-points, cell with vacuum) on 16 vCPUs (AMD EPYC), summing to 14 min.", "r²SCAN single point, 3 runs (6 atoms): from 50 s (1,815 k-points) to 2.6 min (2,178 k-points) on 4 vCPUs, summing to 5.0 min.", "Together these used 11 vCPU-hours.", "These runs were for 7 cuts of its faces together."]}}